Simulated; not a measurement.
{"formula": "Ru2HfSi", "space_group": "Fm-3m", "property": "relaxed structure and formation energy", "method": {"name": "r²SCAN", "program": "dft", "known_error": "On alloys and other crystals with few anions or none in our tests, it missed measured formation enthalpies by 0.05 eV per atom and volumes by 1.5% on average. Its competing phases and elements may have used one too. Put on one zero, their energies agreed within 0.13 meV per atom in nine of ten, but about one magnetic run in fifty ended in another state."}, "notes": ["A learned potential took the relaxation's first steps, and DFT finished it. No distortion of lower symmetry was looked for, except any that an order of spins or orbitals brings, so the crystal may be unstable against one.", "The values with spin–orbit coupling rest on a further run, with no atom moved. All the others leave it out.", "The hull is built from a list of measured and predicted phases of these elements, in the same method. Most of those were relaxed by a learned potential and then loosely by DFT, which in a few left the potential's cell as it was.", "In our tests the cohesive energies of 22 transition metals missed by 0.4 eV per atom on average, and a compound carries its elements' errors in proportion.", "The formation energy is relative to hcp Ru, hcp Hf and diamond Si.", "Our list of phases has no other structure of this formula, so none was compared.", "The relaxed crystal is itself among the listed phases, one from the Materials Project.", "In an intermetallic compound, boride, carbide or silicide of a transition metal, the gap in r²SCAN can be too wide as well as too narrow."], "caution": "Some of these results are doubtful; see the notes after them.", "values": {"formation_energy_eV_per_atom": -0.844, "energy_above_hull_meV_per_atom": 0, "cohesive_energy_eV_per_atom": 6.75, "band_gap_eV": 0.33, "gap_is_direct": false, "least_direct_gap_eV": 0.43, "density_g_per_cm3": 11.69, "volume_Å3_per_atom": 14.51, "magnetic_order": "none", "formation_energy_with_spin_orbit_eV_per_atom": -0.847, "band_gap_with_spin_orbit_eV": 0.29, "least_direct_gap_with_spin_orbit_eV": 0.38, "dimensions_of_bonding": 3, "is_polar": false, "nearest_neighbours_Å": {"Ru–Hf": 2.66, "Ru–Si": 2.66}, "neighbours": {"Ru": "4 Si at 2.66 Å, 4 Hf at 2.66 Å and 6 Ru at 3.07 Å", "Hf": "8 Ru at 2.66 Å and 6 Si at 3.07 Å", "Si": "8 Ru at 2.66 Å and 6 Hf at 3.07 Å"}, "lowest_mixture_of_other_formulas": [{"formula": "HfRu", "space_group": "Pm-3m", "share_of_atoms": 0.5, "formation_energy_eV_per_atom": -0.864, "structure_is_from": "the Materials Project"}, {"formula": "RuSi", "space_group": "P2_13", "share_of_atoms": 0.5, "formation_energy_eV_per_atom": -0.66, "structure_is_from": "the Materials Project"}], "energy_above_that_mixture_meV_per_atom": -82}, "structure": {"cell": {"a": 6.146}, "sites": [["Ru", "8c", 0.25, 0.25, 0.25], ["Hf", "4a", 0, 0, 0], ["Si", "4b", 0.5, 0.5, 0.5]], "relaxed_in": "r²SCAN", "before_relaxation": {"source": "a calculated one from the Open Quantum Materials Database", "space_group": "Fm-3m", "cell": {"a": 6.189}, "sites": [["Ru", "8c", 0.25, 0.25, 0.25], ["Hf", "4a", 0, 0, 0], ["Si", "4b", 0.5, 0.5, 0.5]]}}, "notes_on_the_results": {"notes": ["With a gap as narrow as this crystal's, r²SCAN can put the wrong valley lowest, as it does in Ge.", "No moments survive from a start with parallel spins.", "The band gap is indirect, from Γ to X. The least direct gap lies at Γ."]}, "run_times": {"relaxation_and_ground_state": ["The learned potential PET-MAD, first guess at the structure, which DFT may not use (4 atoms): 10 s on 4 vCPUs (AMD EPYC).", "r²SCAN single point, 6 runs (4 atoms): from 3 s (6×6×6 k-mesh, spin-polarised, light settings) to 5 s (6×6×6 k-mesh, light settings) on 4 vCPUs (AMD EPYC), summing to 26 s.", "r²SCAN relaxation (4 atoms, 7×7×7 k-mesh, 5 steps): 7 s on 4 vCPUs (AMD EPYC).", "r²SCAN single point with band energies, 2 runs (4 atoms, 7×7×7 k-mesh): 4 s (bands at 5 k-points) and 5 s (bands at 73 k-points) on 4 vCPUs (AMD EPYC).", "r²SCAN+SOC single point with band energies (4 atoms, 6×6×6 k-mesh, bands at 7 k-points): 7 s on 4 vCPUs (AMD EPYC).", "Together these used 3.9 vCPU-minutes."]}}